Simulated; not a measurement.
{"formula": "Rb2NaYbF6", "space_group": "R-3", "property": "altermagnetism and spin splitting", "method": {"name": "r²SCAN", "program": "dft", "known_error": "Its classing of a given order agreed with a second analysis for all 137 antiferromagnets in our tests, so it is as sure as the calculated order and structure."}, "notes": ["The values leave out spin–orbit coupling.", "The remaining notes are on the crystal's structure and ground state.", "r²SCAN binds trivalent Yb too weakly, by about 0.6 eV for each Yb atom beyond its usual error, and divalent YbCl₂ by 0.4, in our tests against measurement. It also puts Yb's filled 4f levels too high, which narrows the gap of a compound of divalent Yb or closes it.", "Beside the open 4f shell of trivalent Ce, Eu or Yb, the gap in r²SCAN usually opens at the 4f levels, and was 4 to 8 times too narrow in our tests on five oxides.", "With spin–orbit coupling a gap in r²SCAN is usually too narrow, so it needn't be nearer the real one than the gap without.", "r²SCAN can choose the wrong magnetic order, or give one to a crystal that really has none."], "caution": "The crystal's structure or ground state is in some doubt; see the notes after the results.", "structure": {"cell": {"a": 6.221, "c": 15.1}, "sites": [["Rb", "6c", 0, 0, 0.2489], ["Na", "3a", 0, 0, 0], ["Yb", "3b", 0, 0, 0.5], ["F", "18f", 0.0089, 0.4829, 0.247]], "relaxed_in": "r²SCAN", "starting_structure": "a guess, made by putting other elements into another crystal's structure, and relaxing or resizing it with learned potentials"}, "values": {"is_altermagnet": false, "largest_spin_moment_within_a_sphere_μB": 0.96}, "ground_state": {"method": "r²SCAN", "program": "dft", "energy_above_hull_meV_per_atom": 0, "magnetic_order": "antiferromagnetic"}, "notes_on_the_results": {"notes": ["In the calculated order, spins are opposed in 1/3 of the Yb–Yb pairs at 6.18 Å and in 2/3 at 6.22 Å. The real crystal's pattern can be another.", "It isn't an altermagnet, since a translation takes one spin's atoms to the other's, which makes the two spins' bands the same at every k-point. None of the orders that were searched is one.", "The remaining notes are on the crystal's structure and ground state.", "The crystal's relaxation began in space group I4/m with 10 atoms in the primitive cell, and didn't keep that symmetry."]}}